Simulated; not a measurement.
{"formula": "K3PaBr6", "space_group": "P2_1/c", "property": "effective masses", "method": {"name": "r²SCAN+rVV10 without spin–orbit coupling or phonons, as the bare bands' conductivity masses, averaged over each edge's carriers at 300 K", "program": "The DFT code and BoltzTraP2 26.3.1"}, "notes": ["A carrier's mass is the harmonic mean over directions.", "The distance to the next band is the least at one k-point, among the states within 0.1 eV of the edge.", "A density-of-states mass is that of one band with both spins which would hold as many carriers.", "The moments are held in their order, which a real crystal may have lost at 300 K. Another order, even of nearly the same energy, can halve or double a heavy mass.", "Values are capped at 50 mₑ. A heavier mass is only rough, and the interpolation's noise can make it far too light.", "In reality an actinide's 5f bands are much changed by spin–orbit coupling and by correlation, which are left out, so the figures for any edge that is made of them are only a rough guide.", "Coordinates of k are in the reciprocal axes of the conventional cell.", "The remaining notes are on the crystal's structure and ground state.", "Few compounds of Pa have been made, so a missing competing phase is likelier than usual.", "A partly filled 5f shell has several states in r²SCAN, and a calculation can end in one that is up to 0.1 eV per atom above the lowest, with another gap and another ranking of the magnetic orders.", "r²SCAN puts the filled 5f levels of protactinium too high and the empty ones too low, so the real gap may be much wider than r²SCAN's, as it was by 1.5 to 2 eV in our tests of three dioxides.", "With spin–orbit coupling a gap in r²SCAN+rVV10 is usually too narrow, so it needn't be nearer the real one than the gap without.", "r²SCAN+rVV10 can choose the wrong magnetic order, or give one to a crystal that really has none."], "caution": "Some of these results are doubtful; see the notes after them.", "values": {"electron_mass_mₑ": 2.2, "electron_masses_by_direction_mₑ": {"along b": 2.0, "at 16° from c": 2.1, "at 16° from the normal to the bc plane": 2.6}, "electron_density_of_states_mass_mₑ": 0.79, "effective_density_of_conduction_states_at_300_K_per_cm3": 1.8e+19, "conduction_bottom_at": "Γ", "distance_to_the_next_conduction_band_of_its_spin_eV": 0.01, "distance_to_the_conduction_bottom_of_the_other_spin_eV": 0.08, "hole_mass_mₑ": "over 50", "hole_masses_by_direction_mₑ": {"at 5° from a": "over 50", "along b": "over 50", "at 5° from the normal to the ab plane": "over 50"}, "hole_density_of_states_mass_mₑ": 21, "effective_density_of_valence_states_at_300_K_per_cm3": 2.5e+21, "valence_top_at": "zone-boundary point k = (0.5, 0, 0)", "distance_to_the_next_valence_band_of_its_spin_eV": 0.0, "distance_to_the_valence_top_of_the_other_spin_eV": "over 3"}, "structure": {"cell": {"a": 7.628, "b": 8.483, "c": 13.213, "beta": 122.35}, "sites": [["K", "2a", 0, 0, 0], ["K", "4e", 0.2011, 0.0952, 0.7416], ["Pa", "2d", 0.5, 0, 0.5], ["Br", "4e", 0.1245, 0.174, 0.439], ["Br", "4e", 0.2622, 0.7042, 0.4203], ["Br", "4e", 0.4098, 0.0617, 0.2586]], "relaxed_in": "r²SCAN+rVV10", "starting_structure": "a calculated one from the Alexandria database"}, "ground_state": {"method": "r²SCAN+rVV10", "program": "dft", "energy_above_hull_meV_per_atom": 54, "magnetic_order": "ferromagnetic", "kind_of_order_is_decided_in_this_method": false}, "notes_on_the_results": {"notes": ["The valence band comes within 0.02 eV of its top at Γ too.", "Holes, whose edge lies at the zone-boundary point k = (0.5, 0, 0): 210 mₑ at 5° from a, 220 along b and 600 at 5° from the normal to the ab plane, with a harmonic mean of 270. Their band comes within 0.02 eV of that edge at Γ, where the gap counts as direct. Their density-of-states mass, that of one band with both spins which would hold as many carriers as all their valleys do, is 21.5 mₑ. At the edge's own wavevector, the next band of its spin lies 0.01 eV lower. Among the states within 0.1 eV of the edge, that vertical distance falls to zero. The other spin's edge lies about 4.43 eV lower.", "The gap of these bands, 0.79 eV, is well under HSE06's, 1.72, so their edges may be other states than the real ones, or have other shapes.", "The remaining notes are on the crystal's structure and ground state.", "The ground state's moments on protactinium are the spins alone, without the orbital moments that spin–orbit coupling brings. The real moments on protactinium, and their order, may be quite different, or they may vanish.", "The magnetic order is undecided, since the lowest states are too close to rank with confidence. The spins lie 7.6 Å or more apart and hardly couple, so they would be paramagnetic at all but the lowest temperatures."], "on_the_method": {"known_error": "We have no test on magnets or on bands as narrow as its holes', whose masses depend strongly on the functional, and whose real carriers often hop as small polarons."}}, "run_times": {"this_property": ["r²SCAN+rVV10 single point with band energies, 6 runs (20 atoms, 60 k-points, spin-polarised): from 97 s (bands at 21 k-points) to 3.8 min (bands at 320 k-points) on 16 vCPUs, summing to 17 min.", "BoltzTraP2, band interpolation and Boltzmann transport (20 atoms, 16 bands, 199 irreducible k-points): 12 s on 4 vCPUs (Intel Xeon).", "Together these used 4.5 vCPU-hours."]}}